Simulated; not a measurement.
{"property": "migration barrier of a dopant or an impurity", "host": "WSe2", "host_structure": "bulk 2H", "guest": "Cl", "defect": "interstitial Cl", "charge": -1, "unpaired_electrons": 0, "choice_of_charge": "A rough first look in r²SCAN tried the charges +1 and −1. This one was taken as the lowest of those over part of the gap. It needn't be the stable one at a given Fermi level.", "definition": "The highest point of the lowest path that was found on which the guest can travel without end in at least one direction, counted from the defect's lowest form (a form is a relaxed local minimum), at a fixed charge and spin. As for diffusion in equilibrium, the path needn't pass through that form, though a guest that starts there has to get out of it first. The guest may take a host atom's site while that atom stays beside it (within 3.3 Å for the lowest form, unless the path has a lower one, and about 4.7 Å on the way, or 0.3 Å more in the larger cell). It leaves out the energy to form the defect, and any trapping at others.", "method": "Plane-wave PAW DFT in our DFT code, on the host's measured lattice (Schutte et al., 1987, doi:10.1016/0022-4596(87)90057-0), with the supercell fixed and all atoms free, but for one far atom in each layer, whose two coordinates along the layer were fixed to keep the layers in register. Forms were relaxed from many starts and joined by climbing-image elastic bands, in r²SCAN at 420 eV, in 72 sites with one mean-value k-point. The search then went on from its low forms and hops in 192 sites with one mean-value k-point. In all it took 64 relaxations and 41 bands in r²SCAN. r²SCAN's barrier is from single points on the deciding structures, at 520 eV with 2×2×2 k-points. HSE06's adds to each of those the change from r²SCAN to HSE06 in the 72-site cell, where both relaxed the forms and the bands. HSE06 had no search of its own. The barrier has no spin polarisation. Single points at 420 eV, with the searches' k-points, then tested the lowest form and the highest saddle against r²SCAN's triplet and, if that lay under 2.5 eV above, against a start with opposite spins. Warnings about magnetism can come from those. A charged cell has a uniform background, and no correction, which would nearly cancel in a barrier. There is no zero-point, thermal, spin–orbit or added dispersion term.", "known_errors": "Against measured barriers of interstitials, r²SCAN missed 13 in covalent semiconductors, mostly silicon, by 0.11 eV on average (at worst 0.75 too low); 5 of H, Li and He in TiO₂, SnO₂ and In₂O₃ by 0.42 eV on average (at worst 1.15 too low); and 10 loosely measured ones, most in nitrides, by 0.43 eV on average (at worst 1.15 too low). HSE06 did about as well. None was of a halogen or in HfO₂, ZrO₂ or Al₂O₃, and a measured barrier can include trapping or be along a harder direction. The search can miss a lower form or path. A second one, with other random starts and twice the effort, moved 3 of 97 barriers by over 0.1 eV. VASP, on the same structures, came within 0.02 eV of 18 r²SCAN barriers of closed-shell defects in hosts with a gap, on average, and 0.11 at worst.", "doubts": ["Some of these results are doubtful; see the notes after them."], "migration_barrier_eV": {"r2SCAN": 1.62, "HSE06": 1.71}, "r2SCAN_barrier_is_for_travel": "within the (0 0 1) plane", "directions": {"about": "These are r²SCAN's as relaxed, and those by extent count from form A. Directions and planes are in the conventional cell, and stand for their equivalents, which together may span more dimensions than one path does. All but the lowest had a lighter search, and so are upper bounds.", "r2SCAN_barriers_by_extent_of_travel_eV": {"within the (0 0 1) plane": 1.61}}, "path": {"about": "Structures and energies here are r²SCAN's as relaxed, before the final single points, and energies count from form A. A letter stands for all of a form's copies by symmetry, and a hop may be taken either way. Up to five of the lowest forms are listed, with those on the path. Other atoms than those named may lie well off their sites.", "forms": {"A": {"r2SCAN_energy_eV": 0.0, "is": "Cl between the sites. Nearest to the guest are 6 Se at 2.68 Å."}, "B": {"r2SCAN_energy_eV": 3.34, "is": "Cl between the sites. Nearest to the guest are 1 Se at 2.19 Å, 1 W at 2.46 Å and 1 Se at 2.74 Å."}, "C": {"r2SCAN_energy_eV": 3.66, "is": "Cl 0.6 Å from a site of Se, with a displaced Se atom 2.5 Å from it. Nearest to the guest are 3 W at 2.37 to 2.46 Å and 1 Se at 2.51 Å."}, "D": {"r2SCAN_energy_eV": 4.52, "is": "Cl between the sites. Nearest to the guest are 3 W at 2.33 to 2.37 Å and 3 Se at 2.50 to 2.59 Å."}, "E": {"r2SCAN_energy_eV": 4.9, "is": "Cl between the sites. Nearest to the guest are 3 W at 2.28 to 2.39 Å and 3 Se at 2.49 to 2.61 Å."}}, "hops": [{"hop": 1, "between": ["A", "A"], "largest_moves": "Cl by 3.3 Å", "r2SCAN_energies_along_it_eV": [0.0, 0.2, 0.91, 1.61, 1.24, 0.43, 0.06, 0.0], "is_the_highest": true}], "a_sequence_of_hops_that_repeats": [1], "at_the_highest_saddle": "Nearest to the guest are 2 Se at 2.38 Å."}, "r2SCAN_as_relaxed_by_sites_in_the_supercell_eV": {"72": 1.81, "192": 1.61, "72, for the larger cell's form and saddle": 1.9}, "structures": {"about": "The cells are the host's measured ones. The atoms are those within 4.5 Å of the guest, in Å from it, as r²SCAN relaxed them. The saddle needn't lie beside the lowest form.", "space_group": "P6_3/mmc (194)", "conventional_cell_ang": [[3.282, 0.0, 0.0], [-1.641, 2.842, 0.0], [0.0, 0.0, 12.96]], "supercell_ang": [[13.128, 0.0, 0.0], [-6.564, 11.369, 0.0], [0.0, 0.0, 25.92]], "lowest_form": ["Cl 0.00 0.00 0.00", "Se 0.00 -1.97 -1.82", "Se 0.00 1.97 1.82", "Se -1.70 0.99 -1.82", "Se 1.70 -0.99 1.82", "Se -1.71 -0.99 1.82", "Se 1.71 0.99 -1.82", "W -1.64 -0.95 -3.42", "W 1.65 0.95 3.42", "W 1.65 -0.95 -3.42", "W -1.65 0.95 3.42", "W 0.00 -1.90 3.42", "W 0.00 1.91 -3.42", "Se -3.25 -1.88 -1.70", "Se 0.00 -3.76 1.70", "Se -3.26 1.88 1.70", "Se 3.26 -1.88 -1.70", "Se 3.26 1.88 1.71", "Se 0.00 3.76 -1.70"], "highest_saddle": ["Cl 0.00 0.00 0.00", "Se 0.99 -0.57 2.08", "Se -1.00 0.57 -2.08", "Se -0.78 2.30 1.81", "Se 0.78 -2.30 -1.81", "Se 2.39 0.47 -1.81", "Se -2.39 -0.47 1.81", "W 0.76 -0.44 -3.53", "W -0.76 0.44 3.53", "Se 0.74 3.30 -1.79", "Se -0.74 -3.30 1.79", "Se 2.50 2.30 1.79", "Se -2.50 -2.30 -1.79", "W 2.58 0.46 3.58", "W -2.58 -0.46 -3.58", "W 0.89 -2.47 3.58", "W -0.89 2.47 -3.58"]}, "notes_on_the_results": {"doubts": ["r²SCAN's barrier changed by -0.29 eV from the smaller supercell to the larger, so it may not be converged in the cell's size. The larger has twice as many layers but is only 15% wider, so the guest is hardly more dilute along them."]}, "warnings_in_any_run_including_those_set_aside": {"cutoff_below_recommended": "The cutoff of 420 eV is below the recommended 500 eV.", "neb_end_point": "The last end point has a residual force of 0.0616 eV/Å, so the barrier from this end point is underestimated.", "neb_electronic_states": "The barrier may be based on energies from two different electronic states.", "lost_moment": "An atom or the cell lost its initial magnetic moment.", "no_starting_moments": "The calculation may have missed a lower-energy magnetic state."}, "run_times": ["a first look at one charge, with several r²SCAN relaxations side by side, in our DFT code (73 atoms): 400 s on 16 vCPUs (AMD EPYC).", "a stretch of the search, which is many r²SCAN relaxations and elastic bands, in our DFT code, 2 runs (73 atoms): 160 to 6,229 s each on 16 vCPUs (AMD EPYC).", "r²SCAN single point, in our DFT code, 2 runs (73 atoms): 31 to 36 s each on 16 vCPUs (AMD EPYC).", "a stretch of the search, which is many r²SCAN relaxations and elastic bands, in our DFT code (193 atoms): 5,271 s on 32 vCPUs (AMD EPYC).", "r²SCAN single point, at the higher cutoff and on the finer mesh, in our DFT code, 2 runs (193 atoms): 622 to 653 s each on 16 vCPUs (AMD EPYC).", "relaxations in r²SCAN and then in HSE06, in our DFT code (73 atoms): 136 s on 16 vCPUs (AMD EPYC).", "elastic bands in r²SCAN and then in HSE06, with their ends' relaxations, in our DFT code (73 atoms): 723 s on 16 vCPUs (AMD EPYC).", "HSE06 single point, in our DFT code (73 atoms): 129 s on 16 vCPUs (AMD EPYC).", "r²SCAN single points that test a closed shell against spin-polarised states, in our DFT code (193 atoms): 671 s on 32 vCPUs (AMD EPYC).", "r²SCAN and HSE06 single points that test a closed shell against spin-polarised states, in our DFT code, 2 runs (73 atoms): 698 to 817 s each on 16 vCPUs (AMD EPYC)."]}